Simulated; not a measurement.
{"formula": "Li8N2Te", "space_group": "I4_1md", "property": "point defect", "of": {"defect": "Te vacancy"}, "method": {"name": "HSE06 supercell at one k-point, with the atoms held where r²SCAN left them after a search in PBEsol, and corrected for its size", "program": "VASP 6.6.1, with our DFT code for the band gap and the permittivities, and pydefect 0.10.1 for the correction", "known_error": "Seven anion vacancies' levels were 0.5 eV from measured ones on average."}, "notes": ["Charges from +2 to −4 were calculated, in a supercell of 88 atoms whose images lie 10.1 Å apart. There, at one mean-value k-point, away from Γ, VASP relaxed 19 defect structures with PBEsol, and then, with r²SCAN, the best at each charge that the defect held. A relaxation stops, often at its first step in the second functional, once it is predicted to gain under 4 meV more in the first or 8 meV in the second, and that gain is counted. One that runs out of steps may have up to 50 meV left. The size correction (after Kumagai and Oba) uses a static permittivity of 14.9 to 15.2 by axis.", "The remaining notes are on the crystal's structure and ground state.", "The gap in r²SCAN is typically 20 to 30% too narrow, by our tests."], "caution": "Some of these results are doubtful; see the notes after them.", "values": {"host_band_gap_eV": 3.39, "stable_charges": null, "transition_levels": [{"charges": "+2/+1", "above_valence_band_eV": 0.91, "below_conduction_band_eV": 2.48}, {"charges": "+1/0", "above_valence_band_eV": 1.54, "below_conduction_band_eV": 1.85}]}, "structure": {"cell": {"a": 7.167, "c": 10.191}, "sites": [["Li", "4a", 0, 0, 0], ["Li", "4a", 0, 0, 0.4178], ["Li", "8b", 0, 0.1542, 0.1845], ["Li", "16c", 0.1861, 0.2456, 0.5476], ["N", "8b", 0, 0.269, 0.3759], ["Te", "4a", 0, 0, 0.7296]], "relaxed_in": "r²SCAN", "starting_structure": "a calculated one from the Materials Project"}, "ground_state": {"method": "r²SCAN", "program": "our DFT code", "energy_above_hull_meV_per_atom": 0, "magnetic_order": "none"}, "notes_on_the_results": {"notes": ["VASP then ran HSE06 on seven of the defect's structures and on the perfect cell, with the atoms held. Those are the states that were stable in r²SCAN or might become so, and the hybrid hasn't tested any other charge. The valence-band top is the perfect cell's highest level, moved by r²SCAN's step from its k-point to the true top, and the gap of 3.4 eV is HSE06's by our DFT code. These values leave out spin–orbit coupling, which narrows the ground state's gap by 0.04 eV.", "The study in r²SCAN has these doubts. The closed shell at a charge of −2 came out unstable beside a stable open one, from whose structure it wasn't started. So a lower form or spin of it may have been missed, and its energy and levels aren't settled. A charge more negative than −2 would be unusual for this defect, and isn't counted. Whether a charge more negative than −2 is stable isn't known, since that turns on an energy that this method can't give. The hybrid ran only on its structures, so a level beside a charge of −2 and −3 isn't settled here either.", "As the Fermi level rises through the gap, the defect's charge seems to go from +2 to +1, then 0, then −3. (+2/+1) lies 0.91 eV above the valence-band top and 2.48 eV below the conduction-band bottom. (+1/0) lies 1.54 eV above the valence-band top and 1.85 eV below the conduction-band bottom. (0/−3) isn't settled, and came out 2.70 eV above the valence-band top and 0.68 eV below the conduction-band bottom. It takes more than one electron at once, but there the charge −1 lies 0.04 eV higher and −2 lies 0.07 eV higher, so near that a negative U isn't shown.", "Counting from the valence-band top, the study from r²SCAN's energies, in the same gap, has (+2/+1) at 0.95 eV; (+1/0) at 1.62 eV; (0/−1) at 2.70 eV; (−1/−3) at 2.71 eV. Not all of that study's levels are settled.", "At a charge of +2, its 12 nearest Li (at first 2.76 to 3.24 Å away) move about 0.15 Å outwards. At a charge of +1, with one unpaired electron, its 12 nearest Li (at first 2.76 to 3.24 Å away) move about 0.05 Å outwards. At a charge of 0, its 12 nearest Li (at first 2.76 to 3.24 Å away) move by under 0.05 Å on average. At a charge of −3, with three unpaired electrons, one Li atom nearby moves 2.8 Å, into the empty site, and then has 11 Li at 2.65 to 3.20 Å, while one other Li atom moves 1.7 Å towards the site.", "At a charge of −3 the defect has more electrons than its kind usually holds. The extra electrons may be trapped on the host's atoms beside it, and no run shows whether they would be lower if trapped far away.", "Each charge's spin was chosen at a k-point that splits degenerate levels, and in PBEsol unless another came close there, so a higher one may be the true one. At a charge of −3 it has in effect become Li on Te's site beside a vacancy of Li. No barrier to that change was calculated, so a plain vacancy may persist, with other levels. Only the nearest neighbours are listed, so longer bonds may be left out.", "HSE06 often makes so wide a gap too narrow, by a few tenths of an eV or, in the widest, by over 2 eV, so levels may lie further from one edge or both than is given, and one just inside the true gap may be missed."]}, "run_times": {"this_property": ["Our DFT code, r²SCAN single point (22 atoms, 75 k-points): 12 s on 4 vCPUs (AMD EPYC).", "Our DFT code, HSE06 single point with band energies (22 atoms, 75 k-points, bands at 4 k-points): 1.8 min on 16 vCPUs (AMD EPYC).", "Our DFT code, r²SCAN single point with band energies (22 atoms, 75 k-points, bands at 4 k-points): 11 s on 4 vCPUs (AMD EPYC).", "Our DFT code, r²SCAN DFPT Γ-point phonons, permittivity and Born charges with their ground state (22 atoms, 75 k-points, further k-points of its own for the field's response): 39 s on 16 vCPUs (AMD EPYC).", "pydefect, finite-size charge corrections, 28 runs: 2 to 4 s each on 4 vCPUs, summing to 63 s.", "Its runs, timed or not, include those on the perfect crystal, and the semilocal search for the defect's structures."]}}